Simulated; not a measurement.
{"material": "amorphous Si₅₅Al₃₁Zr₉B₅ oxynitride with 46% N", "family": "silicate glasses and oxynitrides", "design": {"base": "Si", "second": "Al", "second_percent": 31, "third": "Zr", "third_percent": 9, "fourth": "B", "fourth_percent": 5, "nitrogen": 46}, "nominal_atomic_percent": {"Al": 12.5, "B": 2.02, "N": 27.45, "O": 32.22, "Si": 22.18, "Zr": 3.63}, "method": "One cell of this glass, which learned potentials quenched from the melt and DFT then relaxed. One cell's values scatter about the glass's. Springs kept the hot anions from pairing. So fast a quench leaves more disorder than a real glass has, and the composition may really crystallise or unmix. VASP then calculated the cells in r²SCAN+rVV10 at one k-point, without spin. A cell counts as relaxed if no force is over 0.15 eV/Å. A learned potential proposes how the ions follow a strain or a field, and directions in which it slides are pinned. That can leave one cell's modulus a fifth too high. The moduli are Voigt's averages, an upper bound. Neighbours are counted within 1.32 times the cation's usual distance to its three nearest anions, and their means are over the cations. The mean bond length averages each kind of bond's median. The formation energy is from the elements' crystals and molecules, whose runs had their own cutoff and k-meshes, with no correction. The electrons' responses are plain r²SCAN's. The spectrum is of independent electrons on a finer mesh, with the empty bands raised by HSE06's shift. Tauc's line is fitted where α is 30,000 to 200,000 per cm, and no gap is given where it ends well below the cells' lowest transitions. The index is at 633 nm, from ε∞ in a finite field, with that spectrum's dispersion.", "check_against_measurements": {"summary": "Against measurements on dense films and bulk glasses of oxides and oxynitrides, this method's mean error, and its root-mean-square error in a change, were: density 1% low and 5% (45 cases); Young's modulus 18% low and 21% (29 cases); index 1% high and 3% (34 cases); dielectric constant κ 3% low and 37% (76 cases); Tauc gap 13% low and 23% (31 cases, and 1 with no value). Over amorphous materials of all sorts, they were 1% high and 2% for 50 bond lengths, and 1% high and 13% for 53 coordination numbers. No formation energy or thermal conductivity was compared.", "properties": {"density": {"bar": "met", "least_change_taken_as_resolved": "12%"}, "Young's modulus": {"bar": "missed, with an error in a change of 21% (23% among films), against a bar of 11% and 64% for predicting no change", "least_change_taken_as_resolved": "26%"}, "refractive index": {"bar": "missed, with an error in a change of 4.1% among films, against a bar of 3.5% and 19% for predicting no change", "least_change_taken_as_resolved": "7%"}, "dielectric constant κ": {"bar": "missed, with an error in a change of 37% (45% among films), against a bar of 15% and 90% for predicting no change", "least_change_taken_as_resolved": "45%"}, "Tauc gap": {"bar": "missed, with an error in a change of 23%, against a bar of 9% and 39% for predicting no change", "least_change_taken_as_resolved": "26%"}, "mean bond length": {"bar": "missed, with an error in a change of 2.7% among films, against a bar of 2% and 22% for predicting no change", "least_change_taken_as_resolved": "4%"}, "mean coordination number": {"bar": "missed, with an error in a change of 13% (15% among films), against a bar of 10% and 69% for predicting no change", "least_change_taken_as_resolved": "17%"}}}, "caution": "Some of these results are doubtful; see the notes after them.", "atoms_in_the_cell": {"Al": 13, "B": 2, "N": 27, "O": 32, "Si": 21, "Zr": 4}, "density_g_per_cm3": 3.074, "youngs_modulus_gpa": 153.943, "mean_coordination": 4.225, "mean_bond_length_angstrom": 1.795, "formation_energy_ev_per_atom": -2.143, "bulk_modulus_gpa": 124.419, "shear_modulus_gpa": 59.494, "failures": [], "structure_from_the_learned_potential": {"cubic_cell_side_angstrom": 10.624, "positions_angstrom": {"Al": [[1.875, 2.764, 7.355], [6.373, 1.129, 3.949], [9.959, 3.046, 9.939], [3.76, 4.166, 9.665], [4.914, 2.201, 8.443], [9.816, 8.92, 4.583], [9.339, 5.334, 4.466], [2.694, 5.066, 4.93], [6.87, 7.389, 7.123], [9.48, 7.694, 2.1], [3.756, 0.139, 5.275], [3.721, 7.813, 5.032], [8.557, 0.668, 10.35]], "B": [[8.179, 10.105, 2.377], [5.898, 5.768, 1.207]], "N": [[4.581, 8.805, 3.777], [2.275, 5.581, 9.726], [4.27, 4.378, 5.721], [3.048, 3.71, 0.798], [5.06, 2.375, 3.791], [8.59, 7.805, 7.631], [2.925, 0.299, 3.634], [6.747, 10.463, 2.657], [0.171, 5.94, 7.614], [1.355, 5.917, 1.824], [8.16, 2.532, 10.278], [8.554, 8.914, 3.146], [9.074, 5.895, 2.419], [2.497, 6.718, 4.313], [7.653, 1.655, 5.167], [9.322, 9.991, 9.104], [1.336, 4.01, 5.972], [6.68, 4.547, 1.226], [10.551, 4.241, 3.614], [0.222, 3.154, 8.209], [6.042, 2.342, 7.059], [0.124, 4.173, 0.563], [7.135, 10.404, 7.599], [2.671, 3.431, 3.822], [5.395, 3.326, 9.725], [5.793, 8.225, 8.515], [6.666, 10.424, 10.383]], "O": [[2.467, 0.835, 10.381], [0.639, 9.677, 0.404], [9.608, 6.939, 5.263], [2.062, 10.16, 8.152], [4.55, 6.945, 6.264], [2.51, 7.481, 7.949], [9.194, 4.375, 6.116], [3.238, 2.88, 8.414], [4.403, 5.432, 8.335], [4.99, 6.291, 0.408], [4.589, 0.32, 8.718], [5.545, 0.181, 5.403], [3.491, 8.978, 10.046], [8.864, 0.103, 1.427], [7.582, 4.724, 4.083], [6.842, 7.896, 5.422], [10.46, 1.417, 10.389], [3.035, 9.242, 6.008], [0.413, 9.97, 3.986], [0.551, 8.39, 6.604], [2.529, 8.481, 2.158], [0.671, 1.737, 4.542], [5.829, 1.949, 1.244], [0.506, 7.798, 9.358], [9.185, 9.806, 6.028], [9.249, 7.989, 0.446], [6.576, 5.542, 6.878], [4.357, 10.518, 1.529], [6.4, 6.511, 2.392], [0.227, 7.72, 3.191], [3.25, 1.748, 6.006], [1.267, 1.19, 1.997]], "Si": [[1.237, 0.576, 3.561], [6.651, 3.109, 0.154], [8.679, 9.557, 7.566], [5.949, 0.29, 1.179], [1.039, 3.286, 4.4], [10.585, 4.34, 7.055], [7.533, 5.232, 2.522], [1.964, 8.848, 7.198], [4.931, 5.476, 6.802], [10.15, 8.874, 10.088], [1.756, 4.823, 0.559], [3.573, 9.6, 2.704], [0.984, 0.611, 0.483], [6.705, 0.913, 6.42], [1.302, 6.542, 8.756], [10.522, 4.962, 2.059], [3.133, 10.374, 9.381], [1.734, 7.202, 2.87], [6.11, 9.877, 8.884], [3.955, 2.899, 4.937], [9.953, 7.232, 6.86]], "Zr": [[4.254, 7.248, 9.41], [7.207, 3.524, 5.849], [3.617, 2.287, 2.116], [6.547, 8.32, 3.634]]}}, "structure_relaxed_by_dft": {"cubic_cell_side_angstrom": 10.619, "positions_angstrom": {"Al": [[1.887, 2.745, 7.329], [6.368, 1.123, 3.956], [9.955, 3.046, 9.925], [3.755, 4.165, 9.656], [4.914, 2.213, 8.434], [9.826, 8.905, 4.581], [9.327, 5.326, 4.47], [2.693, 5.066, 4.923], [6.862, 7.373, 7.134], [9.476, 7.702, 2.099], [3.744, 0.145, 5.294], [3.738, 7.811, 5.03], [8.563, 0.661, 10.343]], "B": [[8.185, 10.115, 2.381], [5.872, 5.75, 1.207]], "N": [[4.588, 8.803, 3.765], [2.272, 5.572, 9.728], [4.258, 4.382, 5.715], [3.052, 3.713, 0.807], [5.063, 2.378, 3.787], [8.583, 7.801, 7.634], [2.929, 0.309, 3.638], [6.749, 10.476, 2.655], [0.173, 5.934, 7.612], [1.343, 5.919, 1.825], [8.153, 2.524, 10.268], [8.555, 8.924, 3.15], [9.061, 5.903, 2.415], [2.505, 6.721, 4.308], [7.65, 1.646, 5.164], [9.331, 9.987, 9.094], [1.337, 4.01, 5.961], [6.666, 4.535, 1.235], [10.528, 4.232, 3.604], [0.233, 3.136, 8.196], [6.044, 2.343, 7.056], [0.119, 4.173, 0.559], [7.135, 10.395, 7.599], [2.671, 3.436, 3.816], [5.398, 3.345, 9.711], [5.788, 8.217, 8.512], [6.661, 10.414, 10.384]], "O": [[2.472, 0.838, 10.382], [0.642, 9.675, 0.41], [9.601, 6.929, 5.257], [2.06, 10.151, 8.149], [4.549, 6.944, 6.269], [2.513, 7.469, 7.943], [9.197, 4.374, 6.116], [3.233, 2.875, 8.409], [4.393, 5.424, 8.332], [4.955, 6.268, 0.416], [4.591, 0.325, 8.712], [5.527, 0.183, 5.406], [3.501, 8.977, 10.044], [8.872, 0.113, 1.422], [7.571, 4.719, 4.076], [6.832, 7.882, 5.429], [10.456, 1.419, 10.376], [3.04, 9.237, 6.005], [0.432, 9.96, 4.0], [0.553, 8.378, 6.592], [2.524, 8.484, 2.161], [0.668, 1.742, 4.532], [5.804, 1.955, 1.231], [0.515, 7.8, 9.351], [9.188, 9.792, 6.02], [9.243, 7.989, 0.446], [6.573, 5.525, 6.881], [4.346, 10.529, 1.534], [6.389, 6.517, 2.392], [0.222, 7.72, 3.199], [3.23, 1.753, 6.005], [1.269, 1.186, 1.995]], "Si": [[1.24, 0.578, 3.562], [6.642, 3.11, 0.144], [8.68, 9.552, 7.56], [5.946, 0.295, 1.18], [1.036, 3.292, 4.386], [10.591, 4.332, 7.052], [7.521, 5.242, 2.519], [1.966, 8.837, 7.192], [4.925, 5.469, 6.799], [10.151, 8.871, 10.082], [1.753, 4.817, 0.565], [3.57, 9.602, 2.708], [0.984, 0.616, 0.48], [6.698, 0.909, 6.422], [1.3, 6.532, 8.758], [10.506, 4.96, 2.055], [3.136, 10.374, 9.376], [1.73, 7.199, 2.875], [6.11, 9.863, 8.884], [3.955, 2.907, 4.932], [9.943, 7.223, 6.859]], "Zr": [[4.249, 7.24, 9.409], [7.221, 3.511, 5.842], [3.633, 2.281, 2.102], [6.555, 8.319, 3.641]]}}, "notes_on_the_results": {"known_limit": "Over the 6 cells of amorphous Si₅₅Al₃₁Zr₉B₅ oxynitride with 46% N, 2 of the 12 B atoms have only two neighbours. The learned potential's fast quench often leaves such atoms, so boron's coordination here, and the properties that depend on it, needn't be a real glass's."}, "run_times": ["melt and quench on the learned potential PET-MAD-S 1.6 (with VASP's single points, to correct its pressure), 6 runs (99 to 104 atoms): 5,063 to 6,359 s each on 4 vCPUs (AMD EPYC).", "r²SCAN+rVV10 relaxation in VASP, 6 runs (99 to 104 atoms): 227 to 401 s each on 16 vCPUs (AMD EPYC, Intel Xeon).", "r²SCAN response to a field in VASP, 4 runs (99 to 104 atoms): 721 to 1,090 s each on 16 vCPUs (AMD EPYC, Intel Xeon).", "r²SCAN+rVV10 force constants in VASP, 4 runs (99 to 104 atoms): 433 to 646 s each on 16 vCPUs (AMD EPYC).", "r²SCAN+rVV10 elastic constants in VASP, 6 runs (99 to 104 atoms): 557 to 1,049 s each on 16 vCPUs (AMD EPYC, Intel Xeon).", "HSE06 levels in VASP, 4 runs (99 to 104 atoms): 99 to 155 s each on 16 vCPUs (AMD EPYC, Intel Xeon).", "r²SCAN optical spectrum in VASP, 4 runs (99 to 104 atoms): 427 to 530 s each on 16 vCPUs (AMD EPYC, Intel Xeon)."]}